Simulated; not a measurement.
{"formula": "MgSc2Se4", "space_group": "Fd-3m", "property": "point defect", "of": {"defect": "Se vacancy"}, "method": {"name": "DD-RSH-CAM supercell at one k-point, with the atoms held where r²SCAN left them after a search in PBEsol, and corrected for its size", "program": "VASP 6.6.1, with our DFT code for the band gap and the permittivities, and pydefect 0.10.1 for the correction", "known_error": "Seven anion vacancies' levels were 0.2 eV from measured ones on average."}, "notes": ["Charges from +2 to 0 were calculated, in a supercell of 56 atoms whose images lie 11.2 Å apart. There, at one mean-value k-point, away from Γ, VASP relaxed eight defect structures with PBEsol, and then, with r²SCAN, the best at each charge that the defect held. A relaxation stops, often at its first step in the second functional, once it is predicted to gain under 4 meV more in the first or 8 meV in the second, and that gain is counted. One that runs out of steps may have up to 50 meV left. The size correction (after Kumagai and Oba) uses a static permittivity of 14.6.", "Only the nearest neighbours are listed, so longer bonds may be left out.", "The remaining notes are on the crystal's structure and ground state.", "The gap in r²SCAN is typically 20 to 30% too narrow, by our tests."], "caution": "Some of these results are doubtful; see the notes after them.", "structure": {"origin_choice": 2, "cell": {"a": 11.176}, "sites": [["Mg", "8a", 0.125, 0.125, 0.125], ["Sc", "16d", 0.5, 0.5, 0.5], ["Se", "32e", 0.2575, 0.2575, 0.2575]], "relaxed_in": "r²SCAN", "starting_structure": "a calculated one from the Materials Project"}, "values": {"host_band_gap_eV": 2.48, "stable_charges": [2, 0], "further_charges_may_be_stable": true, "transition_levels": [{"charges": "+2/0", "above_valence_band_eV": 2.17, "below_conduction_band_eV": 0.31}]}, "ground_state": {"method": "r²SCAN", "program": "our DFT code", "energy_above_hull_meV_per_atom": 0, "magnetic_order": "none"}, "notes_on_the_results": {"notes": ["VASP then ran DD-RSH-CAM on two of the defect's structures and on the perfect cell, with the atoms held. Those are the states that were stable in r²SCAN or might become so, and the hybrid hasn't tested any other charge. The valence-band top is the perfect cell's highest level, moved by r²SCAN's step from its k-point to the true top, and the gap of 2.5 eV is DD-RSH-CAM's by our DFT code. DD-RSH-CAM's share of exact exchange falls from 100% at short range to 15% at long range, which is the inverse of the crystal's electronic permittivity, and is half way between at 0.4 Å.", "As the Fermi level rises through the gap, the defect's charge goes from +2 to 0. (+2/0) lies 2.17 eV above the valence-band top and 0.31 eV below the conduction-band bottom. It takes more than one electron at once (negative U), and there the charge +1 lies 0.18 eV higher by a hydrogen-like estimate. No negative state was found to be stable in the gap.", "Counting from the valence-band top, the study from r²SCAN's energies, in HSE06's gap of 2.0 eV, has (+2/0) at 1.84 eV. That puts (+2/0) 0.19 eV below HSE06's conduction-band bottom.", "At a charge of +2, one Mg atom nearby moves 1.8 Å away from the site, and then has 6 Se at 2.62 to 3.11 Å. At a charge of 0, its nearest Mg (at first 2.57 Å away) moves about 0.8 Å inwards, and its 3 nearest Sc (at first 2.71 Å away) move about 0.05 Å outwards.", "No run was made at a negative charge, since the search stops where PBEsol shows no level of the defect's own for more electrons, so such a state isn't ruled out.", "The remaining notes are on the crystal's structure and ground state.", "Learned potentials relaxed some other structures of this formula and put them higher, and DFT didn't calculate them, so one may still be lower."]}, "run_times": {"this_property": ["Our DFT code, r²SCAN DFPT permittivity and Born charges with their ground state (14 atoms, 4×4×4 k-mesh, further k-points of its own for the field's response): 20 s on 16 vCPUs (AMD EPYC).", "Our DFT code, RPA@r²SCAN dielectric matrix at one q-point with its ground state (14 atoms, 1 k-point, 1,456 empty bands, 150 eV screening cutoff): 26 s on 16 vCPUs (AMD EPYC).", "Our DFT code, DD-RSH-CAM single point (14 atoms, 3×3×3 k-mesh): 30 s on 16 vCPUs (AMD EPYC).", "Our DFT code, r²SCAN single point (14 atoms, 3×3×3 k-mesh): 5 s on 4 vCPUs (AMD EPYC 9R45).", "Our DFT code, HSE06 single point (14 atoms, 3×3×3 k-mesh): 29 s on 16 vCPUs (AMD EPYC).", "Our DFT code, r²SCAN single point with band energies (14 atoms, 4×4×4 k-mesh, bands at 4 k-points): 10 s on 4 vCPUs (AMD EPYC).", "Our DFT code, r²SCAN DFPT Γ-point phonons, permittivity and Born charges with their ground state (14 atoms, 4×4×4 k-mesh, further k-points of its own for the field's response): 1.8 min on 4 vCPUs (AMD EPYC 9R45).", "pydefect, finite-size charge corrections, 6 runs: 2 to 3 s each on 4 vCPUs, summing to 16 s.", "Its runs, timed or not, include those on the perfect crystal, and the semilocal search for the defect's structures."]}}